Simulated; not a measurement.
{"series": "Loss of OMe from Ti(OMe)Z3 as a radical, in the gas", "what_changes": "the ligand Z, which stays", "about": "These values are gathered from the members' own records, and the series may have further members that aren't given here. A pair of members is compared in the methods that have both. The methods disagree on it if two put it in opposite orders, each by more than any stated margin, and it's otherwise too close to tell if one is within that margin. Signs are counted likewise. A percentage is null where the mean size is within the margin. Agreement between methods doesn't show that they're right.", "quantities": [{"quantity": "the reaction's enthalpy at 298 K, in kJ/mol", "methods_and_checks": ["Single points, in Gaussian bases, on PBE0-D3(BJ) structures, with shared vibrational and spin–orbit terms. CCSD(T) is in a triple-zeta basis, with MP2's correction to quadruple zeta. A member may never have been made. The check that follows covers only the members that are marked as within it. On 30 measured transition metals' bond enthalpies (nearly all to F, Cl or methyl, and none of them to Zr or Hf), ωB97M-V is off by a mean of 18 kJ/mol (4.8%), and passes the marks that were set beforehand."], "members": [{"member": "TiCl3(OMe) (Z = Cl)", "note": "ωB97M-V's reaction energy is 39 kJ/mol below CCSD(T)'s 422 (both electronic), so the main value is unsure.", "ωB97M-V": 367.2, "PBE0-D3(BJ)": 373.1, "r²SCAN-D4": 400.6, "ωB97M(2)": 401.3, "CCSD(T)": 406.5}, {"member": "Ti(NMe2)3(OMe) (Z = NMe2, dimethylamido)", "note": "ωB97M-V's reaction energy is 36 kJ/mol below CCSD(T)'s 469 (both electronic), so the main value is unsure.", "ωB97M-V": 418.2, "PBE0-D3(BJ)": 414.5, "r²SCAN-D4": 430.8, "ωB97M(2)": 444.8, "CCSD(T)": 454.1}, {"member": "Ti(OMe)4 (Z = OMe, methoxo)", "note": "ωB97M-V's reaction energy is 26 kJ/mol below CCSD(T)'s 411 (both electronic), so the main value is unsure.", "ωB97M-V": 370.1, "PBE0-D3(BJ)": 369.9, "r²SCAN-D4": 392.0, "ωB97M(2)": 390.0, "CCSD(T)": 396.4}], "agreement": {"margin": 4.0, "all methods": {"on_each_member's_sign": {"agree": 3, "disagree": 0}, "on_each_pair's_order": {"agree": 2, "disagree": 0, "too_close_to_tell": 1}}, "PBE0-D3(BJ) against ωB97M-V": {"on_each_member's_sign": {"agree": 3, "disagree": 0}, "on_each_pair's_order": {"agree": 2, "disagree": 0, "too_close_to_tell": 1}, "mean_difference": 0.667, "mean_absolute_difference_as_percent_of_the_mean_size": 0.8, "mean_absolute_difference_in_changes_between_members_as_percent_of_their_mean_size": 18.8}, "r²SCAN-D4 against ωB97M-V": {"on_each_member's_sign": {"agree": 3, "disagree": 0}, "on_each_pair's_order": {"agree": 2, "disagree": 0, "too_close_to_tell": 1}, "mean_difference": 22.6, "mean_absolute_difference_as_percent_of_the_mean_size": 5.9, "mean_absolute_difference_in_changes_between_members_as_percent_of_their_mean_size": 40.8}, "ωB97M(2) against ωB97M-V": {"on_each_member's_sign": {"agree": 3, "disagree": 0}, "on_each_pair's_order": {"agree": 2, "disagree": 0, "too_close_to_tell": 1}, "mean_difference": 26.9, "mean_absolute_difference_as_percent_of_the_mean_size": 7.0, "mean_absolute_difference_in_changes_between_members_as_percent_of_their_mean_size": 27.8}, "CCSD(T) against ωB97M-V": {"on_each_member's_sign": {"agree": 3, "disagree": 0}, "on_each_pair's_order": {"agree": 2, "disagree": 0, "too_close_to_tell": 1}, "mean_difference": 33.8, "mean_absolute_difference_as_percent_of_the_mean_size": 8.8, "mean_absolute_difference_in_changes_between_members_as_percent_of_their_mean_size": 25.5}}}, {"quantity": "the length of the bond that breaks, in Å", "methods_and_checks": ["Relaxed in PBE0-D3(BJ), in the DFT code. On 33 measured gas-phase bond lengths, PBE0-D3(BJ) is off by a mean of 0.009 Å (0.5%), and passes the marks that were set beforehand."], "members": [{"member": "TiCl3(OMe) (Z = Cl)", "PBE0-D3(BJ)": 1.718}, {"member": "Ti(NMe2)3(OMe) (Z = NMe2, dimethylamido)", "PBE0-D3(BJ)": 1.806}, {"member": "Ti(OMe)4 (Z = OMe, methoxo)", "PBE0-D3(BJ)": 1.792}]}]}